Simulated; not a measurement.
{"formula": "Cu2InGaTe2Se2", "space_group": "C2", "property": "point defect", "of": {"defect": "N on Te's site"}, "method": {"name": "r²SCAN+rVV10 supercell at one k-point, searched from several starting structures in PBEsol, corrected for its size, and set against HSE06's band edges", "program": "VASP 6.6.1, with our DFT code for the band edges and the permittivity, and pydefect 0.10.1 for the correction", "known_error": "Twenty-four acceptors' levels were 0.26 eV from measured ones on average, and mostly too deep; formation energies were 0.5 eV off for Schottky and Frenkel pairs, nearly all in halides, and a like calculation of neutral oxygen vacancies was 0.8 eV off."}, "notes": ["Charges from +1 to −1 were calculated, in a supercell of 48 atoms whose images lie 11.0 Å apart. There, at one mean-value k-point, away from Γ, VASP relaxed seven defect structures with PBEsol, and then, with r²SCAN+rVV10, the best at each charge that the defect held. A relaxation stops, often at its first step in the second functional, once it is predicted to gain under 4 meV more in the first or 8 meV in the second, and that gain is counted. One that runs out of steps may have up to 50 meV left. The size correction (after Kumagai and Oba) uses a static permittivity of 12.0 to 12.6 by axis, from our DFT code's perturbation theory with r²SCAN. That functional gives this crystal a direct gap of only 0.38 eV, so the permittivity is a rough one, from a coarse k-mesh that avoids the points of high symmetry.", "N₂ is taken as no richer than at 1000 K and 1 bar, and all else is at 0 K.", "Only the nearest neighbours are listed, so longer bonds may be left out.", "The remaining notes are on the crystal's structure and ground state.", "r²SCAN+rVV10 puts Cu's and Ag's filled d levels too high, so such a compound's gap is typically 0.6 to 1.1 eV too narrow, and can close.", "With spin–orbit coupling a gap in r²SCAN+rVV10 is usually too narrow, so it needn't be nearer the real one than the gap without."], "caution": "Some of these results are doubtful; see the notes after them.", "structure": {"cell": {"a": 8.336, "b": 11.744, "c": 5.893, "beta": 134.89}, "sites": [["Cu", "2a", 0, 0, 0], ["Cu", "2b", 0, 0.2748, 0.5], ["In", "2a", 0, 0.5055, 0], ["Ga", "2b", 0, 0.769, 0.5], ["Te", "4c", 0.2236, 0.1433, 0.9858], ["Se", "4c", 0.2354, 0.8826, 0.4725]], "relaxed_in": "r²SCAN+rVV10", "starting_structure": "a calculated one from the Materials Project"}, "values": {"host_band_gap_eV": 0.97, "stable_charges": [0, -1], "transition_levels": [{"charges": "0/-1", "above_valence_band_eV": 0.03, "below_conduction_band_eV": 0.94, "kind": "shallow acceptor"}], "formation_energy_with_fermi_level_at_valence_band_top_eV": {"0": 2.57, "-1": 2.6}, "formation_energy_with_fermi_level_in_mid_gap_eV": 2.11, "growth_for_these_energies": {"favours_the_defect": "most", "chemical_potentials_from_elements_at_0_K_eV": {"N": -1.03, "Te": -0.45}, "in_equilibrium_with": ["the phases into which the crystal would decompose, in its place", "N₂ gas at 1000 K and 1 bar", "solid CuGaSe₂ from the Materials Project", "solid CuInTe₂ from the Materials Project", "solid Cu₅Ga (structure by analogy)", "solid InSe from the Materials Project", "solid InTe (structure by analogy)"]}}, "ground_state": {"method": "r²SCAN+rVV10", "program": "our DFT code", "energy_above_hull_meV_per_atom": 34, "magnetic_order": "none"}, "notes_on_the_results": {"notes": ["Aligned by the mean electrostatic potential, HSE06's valence-band top lies 0.43 eV below r²SCAN+rVV10's, and its conduction-band bottom 0.19 eV above r²SCAN+rVV10's, whose gap is 0.35 eV with the supercell's settings. These values leave out spin–orbit coupling, which narrows the ground state's gap by 0.11 eV. Unless it is said below, a deep level stays put while those edges move, so its depth changes by that edge's shift.", "The level (0/−1) is shallow: no deeper state of its hole was found by a search that began in PBEsol, and a hydrogen-like model with a calculated band mass of 0.35 free-electron masses binds it by roughly 0.031 eV.", "At a charge of −1, it has 1 Ga at 1.92 Å, 2 Cu at 1.94 Å and 1 In at 2.16 Å, where Te had 2 Cu at 2.55 Å, 1 Ga at 2.61 Å and 1 In at 2.77 Å, and lies 0.3 Å off the site, and 2 Cu atoms have moved 0.8 to 0.9 Å towards the defect's site.", "These energies put the crystal 34 meV per atom above its competing phases of other formulas, so it is taken as level with them, which narrows the chemical potentials' range or fixes them."]}, "run_times": {"this_property": ["Our DFT code, r²SCAN single point, 2 runs (8 atoms): 21 s (48 k-points) and 23 s (200 k-points) on 4 vCPUs.", "Our DFT code, r²SCAN single point with band energies (8 atoms, 128 k-points, bands at 180 k-points): 18 s on 16 vCPUs (AMD EPYC).", "Our DFT code, r²SCAN single point with band energies, 2 runs (8 atoms): 15 s (128 k-points, bands at 5 k-points) and 19 s (112 k-points, bands at 4 k-points) on 4 vCPUs.", "Our DFT code, HSE06 single point with band energies (8 atoms, 75 k-points, bands at 2 k-points): 2.3 min on 16 vCPUs (AMD EPYC).", "Our DFT code, HSE06 single point (8 atoms, 75 k-points): 77 s on 16 vCPUs (AMD EPYC).", "Our DFT code, r²SCAN DFPT permittivity and Born charges with their ground state (8 atoms, 45 k-points): 8.3 min on 4 vCPUs (Intel Xeon 6975P-C).", "Our DFT code, r²SCAN DFPT Γ-point phonons with their ground state (8 atoms, 45 k-points): 45 min on 4 vCPUs (Intel Xeon 6975P-C).", "pydefect, finite-size charge corrections, 6 runs: 2 to 3 s each on 4 vCPUs (AMD EPYC), summing to 13 s.", "Its runs, timed or not, include those on the perfect crystal, and any on an element, but not those behind its hull of competing phases."]}}